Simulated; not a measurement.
{"formula": "Cs3Sb2Br9", "space_group": "P-3m1", "property": "an insulator's optical gap, which is its quasiparticle gap less the exciton's binding", "method": {"name": "G₀W₀ with the Wannier–Mott model, starting from the crystal as relaxed in r²SCAN+rVV10", "program": "dft", "as_run": ["Optical gap by G₀W₀, with the Wannier–Mott model in place of the Bethe–Salpeter equation, in the DFT code, from r²SCAN's states on its structure from r²SCAN+rVV10. Spin–orbit coupling, phonons and the ions' screening are left out."], "by_quantity": ["optical gap: G₀W₀ and the Wannier–Mott model, for the lowest exciton, which may be dark or indirect; with the binding by the Wannier–Mott model"], "in_general": "The lowest singlet exciton's binding energy is taken off G₀W₀'s gap from r²SCAN, which copper can make 1 eV too low. Spin–orbit coupling, phonons and the ions' screening are left out. The result missed 45 measured optical gaps above 3 eV by 0.4 eV on average, against HSE06's 0.8. It was 0.3 eV too high in d⁰ and f⁰ oxides under 5 eV, probably partly because our basis is incomplete, and averaged 0.3 too low above 5 eV. The DFT code calculates the quasiparticle levels and solves the equation. Our own scripts extrapolate both in k-points and basis, subtract the binding from the gap, and use the Wannier–Mott formula for an exciton that is too wide.", "caveats": ["No parameter was fitted to measurement, but r²SCAN is G₀W₀'s usual start here because it came nearest to measured gaps in tests, which may have included this crystal."]}, "notes": ["Optical gap by G₀W₀, with the Wannier–Mott model in place of the Bethe–Salpeter equation, in the DFT code, from r²SCAN's states on its structure from r²SCAN+rVV10. Spin–orbit coupling, phonons and the ions' screening are left out."], "caution": "Some of these results are doubtful; see the notes after them.", "values": {"optical_gap_by_G₀W₀_and_the_Wannier–Mott_model_in_eV": "2.98 (with the binding by the Wannier–Mott model)", "energy_of_the_lowest_direct_exciton_by_G₀W₀_and_the_Wannier–Mott_model_in_eV": 2.98, "excess_of_the_least_direct_gap_over_the_band_gap_by_G₀W₀_before_the_exciton_in_eV": 0, "binding_energy_of_the_exciton_that_the_optical_gap_counts_in_eV": "0.2 (by the Wannier–Mott model)", "band_gap_by_G₀W₀_before_the_exciton_in_eV": 3.18, "is_found_to_have_a_dark_or_weak_lowest_exciton_with_no_bright_line_within_0.4_eV_(counted_as_no_if_its_brightness_isn't_calculated)": false}, "structure": {"cell": {"a": 7.829, "c": 9.668}, "sites": [["Cs", "1a", 0, 0, 0], ["Cs", "2d", "1/3", "2/3", 0.3305], ["Sb", "2d", "1/3", "2/3", 0.8087], ["Br", "3e", 0.5, 0, 0], ["Br", "6i", 0.1676, 0.8324, 0.6602]], "relaxed_in": "r²SCAN+rVV10", "starting_structure": "a measured one from the Crystallography Open Database"}, "notes_on_the_results": {"notes": ["Band gap by G₀W₀: 3.18 eV, direct, at Γ. Other k-points, in another valley or along a flat band, lie so near an edge in energy that whether the gap is direct is too close to tell. Taken at face value, the conduction band is 0.02 eV higher at a point near k = (0, 0.23, 0.36) than at Γ. Here k is in the reciprocal axes of the conventional cell.", "The exciton is too wide for the equation's k-meshes, so its binding there isn't settled. The Wannier–Mott model stands in, with r²SCAN's masses and an electronic permittivity of 4.27 by perturbation theory. It gives a binding energy of 0.20 eV. The exciton's brightness isn't calculated.", "Optical gap: 2.98 eV, with a numerical error of about 0.11 eV.", "Spin–orbit coupling narrows r²SCAN's gap by 0.13 eV, which isn't included."], "on_the_method": {"caveats": ["The exciton is too wide for the equation's k-meshes, so its binding there isn't settled. The Wannier–Mott model stands in, with r²SCAN's masses and an electronic permittivity of 4.27 by perturbation theory. It gives a binding energy of 0.20 eV."], "uncertainty_of_the_calculation": {"optical gap": "0.11 eV"}}}, "run_times": {"this_calculation": ["G₀W₀@r²SCAN quasiparticle energies with their ground state, 3 runs (14 atoms): from 15 s (1 k-point, 1,225 bands, 100 eV screening cutoff) to 47 s (6 k-points, 1,225 bands, 100 eV screening cutoff) on 4 vCPUs (AMD EPYC), summing to 1.8 min.", "G₀W₀@r²SCAN quasiparticle energies with their ground state, 2 runs (14 atoms): 12 s (9 k-points, 1,225 bands, 100 eV screening cutoff) and 25 s (1 k-point, 2,581 bands, 165 eV screening cutoff) on 16 vCPUs (AMD EPYC).", "G₀W₀@r²SCAN quasiparticle energies with their ground state (14 atoms, 1 k-point, 4,996 bands, 260 eV screening cutoff): 68 s on 60 vCPUs (AMD EPYC).", "r²SCAN+rVV10 single point with band energies (14 atoms, 18 k-points, bands at 3 k-points): 6 s on 4 vCPUs (AMD EPYC).", "r²SCAN single point, 2 runs (14 atoms): 11 s (100 k-points) and 16 s (18 k-points) on 4 vCPUs.", "r²SCAN single point with band energies, 2 runs (14 atoms): 7 s (18 k-points, bands at 44 k-points) and 10 s (100 k-points, bands at 53 k-points) on 16 vCPUs (Intel Xeon).", "r²SCAN single point with band energies, 4 runs (14 atoms): from 6 s (18 k-points, bands at 1 k-point) to 29 s (18 k-points, bands at 16 k-points) on 4 vCPUs, summing to 52 s.", "r²SCAN DFPT permittivity and Born charges with their ground state (14 atoms, 4×4×4 k-mesh, 4×4×4 k-mesh for the field's response in a reduced basis, 384-point k-mesh for the sum of the electric susceptibility): 2.0 min on 16 vCPUs (AMD EPYC).", "BSE@r²SCAN singlet and triplet excitons with their ground state and RPA screening, 4 runs (14 atoms, 5 valence and 3 conduction bands, 412 empty bands in the screening, 50 eV screening cutoff): from 24 s (18 k-points) to 3.0 min (100 k-points) on 16 vCPUs, summing to 7.2 min.", "r²SCAN+SOC single point with band energies (14 atoms, 18 k-points, with a search for the band edges over many further k-points): 14 s on 16 vCPUs (AMD EPYC).", "Together these used 4.1 vCPU-hours."]}}